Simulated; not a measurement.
{"property": "core-level binding energies and their shifts (XPS)", "surface": "hydroxylated wurtzite ZnO(0001), with 5.6 bridging OH per nm²", "species": "What this step leaves on the surface.", "step": "First ligand exchange, on hydroxylated wurtzite ZnO(0001), with 5.6 bridging OH per nm²: SnMe₄ binds at O–H and loses Me as CH₄", "equation": "O–H* + SnMe₄ → O–SnMe₃* + CH₄", "notation": "A star marks what is bound to the surface. Me is methyl.", "molecules": ["SnMe₄, tetramethyltin", "CH₄, methane"], "structure_from": "r²SCAN+rVV10 in our DFT code relaxed it, after a search with a learned potential. In that functional the step's energy is -1.08 eV, where a negative one is downhill. That doesn't show that the step occurs, and the product may have lower forms.", "series": ["Core levels after a step on several surfaces: SnMe₄ binds at X–H and loses Me as CH₄, changing the surface", "Core levels after a step on hydroxylated wurtzite ZnO(0001), with 5.6 bridging OH per nm²: SnL₄ binds at O–H and loses L as HL, changing the ligand L"], "slab": "The slab was cut from the bulk crystal, with 4 bilayers, of which the lowest 2 are held. It has one OH for every two top Zn, at places that were sought with the learned potential PET-MAD and ranked in r²SCAN+rVV10. Its back has H on half of the O, which fills its bands. Here its cell has 54 O, 48 Zn, 20 H, Sn and 3 C in all, on 1.08 nm², which makes 0.92 of the added species per nm². The slab is undoped, so the field of the crystal's spontaneous polarisation isn't screened by carriers.", "definition": "A binding energy is the energy that takes one electron out of that atom's core shell, with the other electrons relaxed and the nuclei held, as in the main line of an X-ray photoelectron spectrum (XPS). It counts from the clean face's vacuum level, with the substrate's own lines held where they are on the clean face, as spectra are aligned in practice. A measured spectrum counts from the sample's Fermi level, and so lies several eV lower, so it's the distances between the lines here, the substrate's included, that compare with one. A shift is this line less the other, so that a positive one is a higher binding energy. Its initial-state part is the change in the depth of the shell's Kohn–Sham level without a hole, and its final-state part is the rest, which is negative where the hole is better screened. Satellites, multiplets and vibrations are left out.", "method": "Plane-wave PAW DFT in VASP 6.6.1, in r²SCAN, HSE06 and PBEsol, all on that one structure, with a cutoff of 450 eV, real-space projectors, Gaussian smearing of 0.05 eV, the Γ point, and the Coulomb kernel cut off across the vacuum. The PAW files are O, Zn, H, Sn_d and C. Each energy is the difference of two self-consistent total energies, with and without the hole (ΔSCF). The hole is spherical and has no spin, and the rest of the core is frozen. The runs have no spin. The electron leaves the slab. Our own classical correction turns the thin slab, with a hole in every cell, into a thick solid with one hole. It treats the hole as a charge in a layered dielectric (after Komsa and Pasquarello, Phys. Rev. Lett. 110, 095505, 2013), whose permittivity is the slab's own answer to a field in r²SCAN. With a hole the bands' fillings are held, with few or no empty bands, so VASP's warnings of too few bands and of their order are expected. The energy is minimised until a step gains under 3 meV, or for at most 16 steps (twice, if those still gain over 30), in PBEsol from the ground state's orbitals, and then in each other functional from the last one's. That aims at the state which grows out of the ground state, though where the hole pulls an empty level down, electrons can drift into it. Charges are Bader's, from critic2, and count the hole's own. They're only a rough guide to a shift, since a hole makes its atom's basin swell, and the border between two atoms of one element moves easily. So a species' gain of Bader electrons overstates what the hole draws from the slab, most of all where its atom is bonded to the surface. A bond here is a distance within about 0.4 Å of the sum of two covalent radii.", "scale": "The calculation gives only differences, so each functional is made to match one measured line of each element, which no shift depends on: Sn 3d5/2 at 484.9 eV from the Fermi level in white tin (as given by the X-Ray Data Booklet), with HSE06 made to match r²SCAN on SnMe4 gas instead; C 1s at 290.84 eV in CH4 gas (as given by Wang and Chong, 2025); O 1s at 539.9 eV in H2O gas (as given by Ozaki et al., 2016); Zn 2p3/2 at 1021.8 eV from the Fermi level in zinc (as given by the X-Ray Data Booklet), with HSE06 made to match r²SCAN on ZnMe2 gas instead. ", "known_errors": "Our lab check was on OH, water and small molecules on oxides, half of them on TiO₂. r²SCAN missed 14 measured shifts between two lines of one element in one sample by 0.30 eV on average, or 11% of their mean size (HSE06 by 0.31 eV and PBEsol by 0.29 eV), and by 1.1 at most, and had the right sign in 14 of the 14 of 0.2 eV or more. It missed 4 distances between lines of unlike elements by 0.34 eV on average, or 0.16% (HSE06 by 0.26 eV and PBEsol by 0.53 eV), and by 0.5 at most. That met our own marks. It had no case like this one, with such a species on this sort of substrate, so these values' errors may be larger. The scale of Sn and Zn is set in a metallic crystal, and carries over to other materials less well. On such scales r²SCAN's binding energies of gases were off from measurements by -0.1 to +0.1 eV for Sn, -1.2 to -0.3 eV for Ti, -1.1 to -0.3 eV for Cr, +0.3 to +0.4 eV for Fe and +0.2 to +0.9 eV for Co (at most 0.3%), and no other element was tested. A distance between such a line and another element's has that error too, and shifts between like compounds should be surer. On the molecules by which we chose the PAW files, r²SCAN's shifts differed on average from those of all-electron PySCF, whose whole core relaxes, by 0.03 eV for Sn (1%; 5 molecules; 0.17 eV in the final-state part alone), 0.05 eV for C (1%; 10 molecules; 0.03 eV in the final-state part alone), 0.03 eV for O (2%; 8 molecules; 0.05 eV in the final-state part alone) and 0.14 eV for Zn (6%; 3 molecules; 0.29 eV in the final-state part alone). In tests on a few insulators and semiconductors, a line moved by 0.03 eV on average and 0.16 at most with the holes twice as far apart, at the same coverage (21 holes, in PBEsol); by 0.03 eV on average and 0.10 at most with a thicker slab (9 holes, in PBEsol); by 0.01 eV on average and 0.08 at most with a finer k-mesh (15 holes, in PBEsol); by 0.03 eV on average and 0.13 at most with a cutoff of 600 eV and exact projectors (9 holes, in r²SCAN). Between our thin slabs of one compound, the distance of the substrate's own lines from each other varies by up to about 0.4 eV (0.7 in SrTiO₃). No shift of a surface species from a free molecule was checked against measurements, and such a one also has the error of the face's vacuum level. The lines are for this coverage, and include the field of the species in the other cells. In three PBEsol tests outside metals, a quarter of the coverage moved a line by 0.14 to 0.37 eV, or 14 to 27% of the species' change to the vacuum level. A line also depends on its structure: bonds 0.02 Å shorter moved one molecule's Hf 4f by 0.22 eV.", "substrate": {"about": "Its own lines are of a hole on one atom near the clean slab's middle, which is only 5 Å under its outermost atoms, moved by their initial-state shifts to the mean of that element's atoms there.", "doubt": "This polar slab has a field of its own, which tilted the inner levels by about 0.14 eV a bilayer in a PBEsol test of one ending. That lowers the top's lines against the substrate's own by roughly 0.2 eV, which isn't taken out, and can be most of a shift.", "binding_energy_eV": {"Zn 2p3/2": {"r²SCAN": 1024.07, "HSE06": 1024.06, "PBEsol": 1024.09}, "O 1s": {"r²SCAN": 533.28, "HSE06": 533.11, "PBEsol": 533.52}}, "standard_deviation_of_those_atoms'_levels_in_r²SCAN_eV": {"Zn": 0.13, "O": 0.07}, "electronic_permittivity_in_the_slab's_middle_in_r²SCAN": 4.6, "change_of_the_vacuum_level_from_the_clean_face's_in_r²SCAN_eV": 0.1}, "lines": [{"line": "Sn 3d5/2", "atom": "Sn1", "which_is": "Sn in C3H9Sn, bonded to 3 C, and to O of the surface", "atoms_like_it_with_itself": 1, "bond_lengths_ang": {"C": [2.15, 2.16, 2.16], "surface O": [1.97]}, "height_over_the_clean_face's_outermost_heavy_atom_ang": 1.8, "binding_energy_eV": {"r²SCAN": 489.91, "HSE06": 490.0, "PBEsol": 489.72}, "shifts": [{"from": "free SnMe4's Sn bonded to 4 C", "eV": {"r²SCAN": -1.37, "HSE06": -1.28, "PBEsol": -1.46}, "initial-state_part_in_r²SCAN_eV": -0.26, "final-state_part_in_r²SCAN_eV": -1.11}], "in_r²SCAN": {"bader_charge_without_and_with_the_hole_e": [1.75, 1.9], "species'_gain_of_bader_electrons_with_the_hole": 0.26, "correction_for_the_hole's_images_already_included_eV": 3.36}}, {"line": "C 1s", "atom": "C2", "which_is": "C in C3H9Sn, bonded to 3 H and Sn", "atoms_like_it_with_itself": 3, "bond_lengths_ang": {"H": [1.09, 1.09, 1.09], "Sn": [2.15]}, "height_over_the_clean_face's_outermost_heavy_atom_ang": 2.8, "binding_energy_eV": {"r²SCAN": 288.29, "HSE06": 288.42, "PBEsol": 288.28}, "shifts": [{"from": "free SnMe4's C bonded to 3 H and Sn", "eV": {"r²SCAN": -1.29, "HSE06": -1.19, "PBEsol": -1.39}, "initial-state_part_in_r²SCAN_eV": -0.19, "final-state_part_in_r²SCAN_eV": -1.1}], "in_r²SCAN": {"bader_charge_without_and_with_the_hole_e": [-0.42, -1.21], "species'_gain_of_bader_electrons_with_the_hole": 0.16, "range_of_the_like_atoms'_initial-state_shifts_from_this_one_eV": [-0.05, 0.0], "correction_for_the_hole's_images_already_included_eV": 3.5}}, {"line": "O 1s", "atom": "O3", "which_is": "surface O bonded to 3 Zn, and to Sn of the species", "atoms_like_it_with_itself": 1, "bond_lengths_ang": {"Zn": [2.11, 2.15, 2.21], "species Sn": [1.97]}, "height_over_the_clean_face's_outermost_heavy_atom_ang": 0.0, "binding_energy_eV": {"r²SCAN": 533.29, "HSE06": 533.24, "PBEsol": 533.47}, "shifts": [{"from": "the substrate's own line", "eV": {"r²SCAN": 0.02, "HSE06": 0.13, "PBEsol": -0.06}, "initial-state_part_in_r²SCAN_eV": 0.02, "final-state_part_in_r²SCAN_eV": 0.0}], "in_r²SCAN": {"bader_charge_without_and_with_the_hole_e": [-1.27, -0.81], "correction_for_the_hole's_images_already_included_eV": 3.13}}], "agreement_of_the_functionals": {"shifts_whose_sign_they_agree_on": 2, "shifts_whose_sign_they_disagree_on": 0, "other_shifts_within_0.1_eV_of_zero_in_one_or_more": 1, "their_mean_span": "0.19 eV, or 21% of the shifts' mean size"}, "clean_face's_top_atoms'_binding_energies_in_r²SCAN_eV": ["O bonded to H and 3 Zn, 0.0 Å deep: 534.63", "O bonded to 4 Zn, 1.7 Å deep: 533.29", "O bonded to 4 Zn, 2.1 Å deep: 533.06"], "structure": {"about": "In Å, with z along the outward normal. The atoms with lines are numbered, and the rest of the species and the slab's nearest atoms follow.", "cell_ang": [[11.174, 0.0, 0.0], [-5.587, 9.677, 0.0], [0.0, 0.0, 25.0]], "atoms": ["Sn1 0.00 0.00 0.00", "C2 1.52 1.21 0.92", "O3 0.56 -0.39 -1.85", "C -0.16 -1.89 1.03", "H -0.94 -2.50 0.55", "H -0.43 -1.74 2.07", "H 0.79 -2.42 0.98", "H 2.16 0.60 1.56", "H 2.13 1.66 0.13", "H 1.09 2.02 1.51", "C -1.96 0.90 -0.13", "H -1.90 1.85 -0.68", "H -2.62 0.22 -0.67", "H -2.37 1.09 0.86", "Zn -1.00 -0.42 -3.27", "Zn 1.53 1.13 -3.02", "Zn 1.52 -2.05 -2.97", "H 0.40 -3.63 -0.90", "H 0.34 3.10 -0.89", "H -5.20 -0.37 -0.88", "O 2.67 -0.47 -3.59", "O -0.21 1.22 -3.94", "O -5.05 -0.42 -1.83", "O -0.21 -2.05 -3.94", "O 0.48 2.86 -1.81", "Zn -4.06 1.18 -2.96", "Zn -1.03 2.83 -3.22", "O -2.93 -0.44 -3.57", "O 0.54 -3.65 -1.85", "O -2.95 2.79 -3.57", "H -5.17 2.81 -0.88", "O -5.06 2.80 -1.84", "Zn -4.06 -2.06 -2.97"]}, "run_times": ["the ground state of a slab in VASP, in PBEsol and then r²SCAN and then HSE06, with its answer to a field (126 atoms): 1,874 s on 16 vCPUs (AMD EPYC).", "a core hole of a slab in VASP, in PBEsol and then r²SCAN and then HSE06, 3 runs (126 atoms): 1,397 to 1,923 s each on 16 vCPUs (AMD EPYC, Intel Xeon)."]}